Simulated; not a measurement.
{"formula": "SrCeI4", "space_group": "C2/c", "property": "magnetic ground state among collinear orders", "method": {"name": "r²SCAN+U (U = 1 eV on Ce)", "program": "dft", "known_error": "On oxides and halides of Ce and uranium we have tested it on only two measured magnets, which are too few to give its error."}, "notes": ["The moments are spins alone, and a site's is that within a sphere whose radius is about 0.4 of its atom's shortest bond.", "The values with spin–orbit coupling rest on a further run, with no atom moved and the spins started along c. All the others leave it out. A small change in Ce's spin doesn't show that the coupling matters little."], "caution": "Some of these results are doubtful; see the notes after them.", "values": {"magnetic_order": "antiferromagnetic", "kind_of_order_is_decided_in_this_method": false, "net_moment_μB_per_formula_unit": 0.0, "site_moments_μB": {"Ce": [1.39, -1.39]}, "with_spin_orbit": {"sizes_of_spin_moments_μB": {"Ce": 1.37}}, "without_it_on_the_same_k_points": {"sizes_of_spin_moments_μB": {"Ce": 1.39}}, "list_of_orders": [{"order": "the ground state's order (spins opposed in half of the Ce–Ce pairs at 3.76 Å and none at 8.64 Å)", "energy_meV_per_magnetic_atom": -2.5}, {"order": "spins opposed in half of the Ce–Ce pairs at 3.76 Å and all at 8.64 Å", "energy_meV_per_magnetic_atom": -2.0}, {"order": "spins opposed in none of the Ce–Ce pairs at 3.76 Å and half at 8.64 Å", "energy_meV_per_magnetic_atom": 0.0}, {"order": "parallel spins", "energy_meV_per_magnetic_atom": 0}, {"order": "spins opposed in all of the Ce–Ce pairs at 3.76 Å and all at 8.64 Å", "energy_meV_per_magnetic_atom": 24}]}, "structure": {"cell": {"a": 10.352, "b": 15.007, "c": 7.533, "beta": 124.67}, "sites": [["Sr", "4e", 0, 0.1356, 0.25], ["Ce", "4e", 0, 0.5012, 0.25], ["I", "8f", 0.1233, 0.3223, 0.5884], ["I", "8f", 0.1943, 0.0614, 0.7611]], "relaxed_in": "r²SCAN+U (U = 1 eV on Ce)", "starting_structure": "a measured one from the Crystallography Open Database"}, "ground_state": {"method": "r²SCAN+U", "program": "dft", "energy_above_hull_meV_per_atom": 0}, "notes_on_the_results": {"notes": ["By their coarse meshes of k-points, the list's energies can be several meV off.", "The magnetic order is undecided, since the lowest states are too close to rank with confidence. One of them has a net moment of 1.6 μB per formula unit, and the values are for another. Spins are opposed in half of the Ce–Ce pairs at 3.77 Å. The spins form (1 1 −1) layers 3.3 Å apart, two up and two down.", "This is the lowest state found from ten collinear starts. The list's distances and energies, per Ce, are from rougher runs with fewer k-points, on the structure relaxed from parallel spins. With the two compared states relaxed and with the full k-points, this state lies 1.6 meV per Ce below parallel spins. The list leaves out further states, from 0.0 up.", "An order of the f orbitals shifts atoms by up to 0.01 Å, which is averaged out in the structure that is given.", "The electrons with a U may settle in several states, and this is the lowest that a search found in this cell. The orbitals with a U have less symmetry than the starting structure, and the atoms were free to follow. The moment on Ce is the spin alone, without the orbital moment, which opposes the spin and is usually larger. A run that starts from free atoms' orbitals, with high parallel spins, ends instead in another metallic state. That lies 3 meV per atom above the lowest state that a search of the orbitals finds, with both on a starting guess that a learned potential had relaxed and DFT hadn't.", "The crystal comes out as a metal with its U, which suits insulators: a U favours moments, and an order of charges or orbitals that would open a gap can be missed."]}}